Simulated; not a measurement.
{"formula": "K3Mg2US6", "space_group": "C2/m", "property": "magnetic ground state among collinear orders", "method": {"name": "r²SCAN", "program": "dft", "known_error": "On compounds of Ce, Yb and the actinides in our tests, it told rightly whether a magnet has a net moment or is an antiferromagnet in 29 of 41, and gave moments to 30 of 43 that have no magnetic order. Its competing phases and elements may have used any of our builds. Put on one zero, their energies agreed within 0.13 meV per atom in nine of ten, but about one magnetic run in fifty ended in another state."}, "notes": ["The moments are spins alone, and a site's is that within a sphere whose radius is about 0.4 of its atom's shortest bond.", "A label such as S1 counts that element's sites, in the structure's order.", "The values with spin–orbit coupling rest on a further run, with no atom moved and the spins started along c. All the others leave it out. A small change in an actinide's spin doesn't show that the coupling matters little.", "A partly filled 5f shell has several states in r²SCAN, and a calculation can end in one that is up to 0.1 eV per atom above the lowest, with another gap and another ranking of the magnetic orders.", "The moments on uranium are the spins alone, without the orbital moment, which opposes the spin and is usually as large or larger. The real moments on uranium, and their order, may be quite different, or they may vanish.", "r²SCAN puts the filled 5f levels of uranium too high and the empty ones too low, so the real gap may be much wider than r²SCAN's.", "With spin–orbit coupling a gap in r²SCAN is usually too narrow, so it needn't be nearer the real one than the gap without."], "caution": "Some of these results are doubtful; see the notes after them.", "structure": {"cell": {"a": 6.729, "b": 11.659, "c": 7.631, "beta": 107.04}, "sites": [["K", "2a", 0, 0, 0], ["K", "4g", 0, 0.3305, 0], ["Mg", "4h", 0, 0.1664, 0.5], ["U", "2d", 0, 0.5, 0.5], ["S", "4i", 0.2355, 0, 0.6963], ["S", "8j", 0.2304, 0.3349, 0.6954]], "relaxed_in": "r²SCAN", "starting_structure": "a calculated one from the Alexandria database"}, "values": {"magnetic_order": "ferromagnetic", "kind_of_order_is_decided_in_this_method": false, "net_moment_μB_per_formula_unit": 1.0, "magnetisation_T": 0.041, "site_moments_μB": {"U": 1.21, "S1": -0.05, "S2": -0.05}, "with_spin_orbit": {"sizes_of_spin_moments_μB": {"U": 1.1}, "net_spin_moment_μB_per_formula_unit": 0.93}, "without_it_on_the_same_k_points": {"sizes_of_spin_moments_μB": {"U": 1.21}, "net_spin_moment_μB_per_formula_unit": 1.0}, "list_of_orders": [{"order": "spins opposed in 2/3 of the U–U pairs at 6.73 Å and none at 7.63 Å", "energy_meV_per_magnetic_atom": -0.2}, {"order": "spins opposed in 2/3 of the U–U pairs at 6.73 Å and all at 7.63 Å", "energy_meV_per_magnetic_atom": -0.1}, {"order": "spins opposed in none of the U–U pairs at 6.73 Å and all at 7.63 Å", "energy_meV_per_magnetic_atom": -0.1}, {"order": "parallel spins", "energy_meV_per_magnetic_atom": 0}]}, "ground_state": {"method": "r²SCAN", "program": "dft", "energy_above_hull_meV_per_atom": 4}, "notes_on_the_results": {"notes": ["By their coarse meshes of k-points, the list's energies can be several meV off.", "The lowest orders that were compared lie within 1 meV per magnetic atom of each other, so in this method the crystal would order only below about 10 K, if at all, unless other pairs of spins couple more strongly.", "The magnetic order is undecided, since the lowest states are too close to rank with confidence. One of them has opposed spins and no net moment, and the values are for another.", "No state is clearly lower than this one, of those found from seven collinear starts. The list's distances and energies, per U, are from rougher runs with fewer k-points, on the structure relaxed from parallel spins. With the full k-points, and relaxed only where that promised a gain, the best other state lies 0.1 meV per U lower. That is so slight that parallel spins are shown by convention. In the rougher runs, an opposed order at −0.1 meV per U has a gap in r²SCAN that is 0.06 eV wider than parallel spins'. The list leaves out the state without moments, which lies at +666."]}}